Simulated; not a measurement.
{"material": "amorphous SiO₂/largely crystalline HfO₂ with an oxide layer of Cs", "family": "dipole layers between amorphous silica and largely crystalline hafnia", "design": {"dopant": "Cs", "codopant": null, "share": 50}, "added_cations_1e14_per_cm2": {"Cs": 7.26}, "method": "Learned potentials made this structure. NEP89 quenched the two films, and PET-MAD relaxed them, and then, with every mass set to 25 u, melted the middle of the stack at 5000 K, held it at 3200 K for 4.5 ps, cooled it to 1400 K in 9 ps and then to 100 K, and relaxed it. r²SCAN at 500 eV (PAW, Γ point, dipole correction) then relaxed it for up to 12 steps, towards 0.12 eV/Å. Atoms tagged 0 stayed where the potentials put them, and those tagged 2 moved as one body. The undoped stacks' and crystalline oxides' values were calculated beforehand in the DFT code, with the same PAW files. A threshold shift is the vacuum step of a blank, which is the same stack with a layer of HfO₂, less this stack's.", "check_against_measurements": "This method missed its check: for six elements, differences between mean shifts were 0.32 V off, where 0.25 was allowed and predicting no change gives 0.44. That supports a large change's direction, and not its size. The other quantities are unchecked. No measured shift was compared for Cs.", "limits": "There is no silicon channel, gate metal or fixed charge, and the layer was put at the interface by hand. The potentials have no explicit long-range electrostatics. PET-MAD's energies favour large dipoles more than r²SCAN's do, so it probably exaggerates differences between layers. The slab's free faces can set its gap. The melt's height is fixed by an assumed volume for each oxide, which the added thickness mostly repeats.", "note": "This is one small glass. Its step scatters from glass to glass by 0.6 to 1.2 V, depending on the layer, so only the mean of many is a prediction. A state's shares are as the DFT code divides it among the atoms, and another division would give other shares.", "zero_of_the_shifts": "The blank only adds HfO₂ to HfO₂, which should shift nothing, yet its vacuum step lies 0.26 ± 0.05 V from that of the stack with no layer, for an unknown cause. So the zero of these shifts is unsure by about that much, and those from the blank were mostly more negative than the measured ones.", "threshold_shift_of_all_cells_V": {"mean": -2.41, "standard_error": 0.131, "cells": 118, "mean_from_the_stack_with_no_layer": -2.133}, "r2SCAN": {"vacuum_step_hafnia_less_silica_eV": -1.187, "slab_gap_eV": 4.107, "highest_filled_state_shares": {"O": 0.91, "Si": 0.03, "Hf": 0.02, "Cs": 0.05}, "lowest_empty_state_shares": {"O": 0.39, "Si": 0.0, "Hf": 0.61, "Cs": 0.0}, "threshold_shift_V": -0.103, "largest_force_left_eV_per_angstrom": 0.292, "dopants": {"Cs": {"effective_coordination_number": 4.94, "oxygen_bond_angstrom": 3.053, "share_of_its_oxygens_on_Si": 0.57, "share_of_its_oxygens_on_Hf": 0.43}}, "Si_O_Si_bridges": 46, "oxygens_on_one_Si": 4, "O_O_bonds": 0}, "structure_from_the_learned_potentials": {"cell_angstrom": [10.5, 10.5, 31.0], "elements": "O Si O Si O O O Si Si Si Si O O O O O O O Si O O O O O O O O Si Si O O O Si Si Si Si O O O O O Si O Si Si O O Si O O O Si Si Si O O Si O O O O O O O O O O Si Si O O Si O O O Hf Hf O O O O Hf Hf O O Hf O O O Hf Hf O Hf O O O O O O Hf Hf Hf O Hf Hf O O O O O O O O O Hf Hf Hf O O O O Hf Hf O O O Hf O O Hf O Hf Hf O Hf O O O O Hf O O O O Cs O Cs Cs O O Cs Cs O Cs Cs Cs", "tags": "000111001000100001110011001000101100001100001110000111111100111110111110122111221122221221111121112222111211111111122221222222111121212122122222111111111111", "positions_angstrom": [[5.39, 8.342, 6.036], [2.246, 3.444, 6.12], [2.34, 6.485, 8.104], [1.797, 8.022, 12.16], [9.058, 5.235, 10.873], [5.424, 9.708, 12.762], [1.194, 2.421, 5.403], [0.856, 8.887, 6.619], [7.687, 4.562, 10.287], [4.861, 2.137, 6.735], [2.404, 6.354, 6.475], [0.125, 1.775, 7.728], [9.379, 10.196, 10.804], [1.341, 10.381, 6.181], [5.27, 7.155, 8.352], [6.27, 3.005, 6.747], [5.158, 4.375, 8.595], [3.104, 4.054, 9.912], [2.077, 1.707, 11.538], [9.346, 10.434, 13.5], [3.773, 2.955, 5.828], [7.704, 4.504, 8.63], [4.284, 0.912, 14.488], [3.968, 5.303, 12.054], [3.962, 6.274, 6.106], [1.108, 8.76, 8.216], [2.189, 7.731, 10.554], [6.443, 4.4, 7.6], [5.823, 9.786, 6.65], [7.312, 9.922, 6.061], [7.031, 0.65, 10.211], [1.628, 7.661, 5.88], [5.624, 5.538, 12.253], [6.498, 1.922, 11.051], [0.986, 2.712, 8.708], [5.941, 8.342, 9.208], [6.418, 5.698, 6.607], [5.719, 9.681, 8.279], [3.388, 0.791, 11.924], [1.087, 7.067, 13.19], [4.353, 1.982, 8.286], [0.433, 1.247, 6.224], [5.031, 0.62, 6.176], [8.786, 10.09, 6.614], [10.243, 10.466, 12.216], [4.972, 8.433, 10.495], [3.315, 8.33, 12.69], [1.553, 7.498, 9.118], [9.752, 8.802, 6.351], [9.444, 0.815, 5.762], [1.853, 4.984, 5.785], [2.73, 4.494, 11.414], [0.056, 5.259, 10.229], [4.811, 8.386, 12.099], [0.629, 1.36, 12.175], [2.48, 3.135, 12.26], [4.697, 0.659, 12.995], [5.143, 2.623, 10.555], [0.121, 3.906, 9.355], [8.699, 10.322, 8.229], [7.487, 8.55, 9.729], [6.429, 5.445, 10.802], [5.672, 7.131, 12.64], [0.166, 6.645, 9.423], [1.737, 1.85, 9.917], [2.088, 3.343, 7.719], [1.269, 5.185, 11.303], [8.178, 10.075, 9.746], [4.344, 3.225, 9.316], [7.661, 3.06, 10.943], [6.03, 1.583, 12.566], [5.295, 6.881, 6.75], [6.072, 9.746, 19.814], [7.736, 0.542, 25.593], [7.407, 9.292, 23.78], [4.942, 5.66, 21.416], [7.483, 0.652, 20.415], [0.847, 7.581, 21.9], [10.176, 0.547, 25.542], [4.879, 9.298, 23.584], [3.237, 8.939, 20.456], [1.929, 4.195, 20.174], [1.045, 4.042, 24.069], [2.485, 4.041, 25.595], [4.926, 7.546, 25.542], [8.881, 5.792, 25.169], [8.792, 7.686, 21.397], [7.735, 4.042, 25.597], [2.158, 2.292, 23.781], [10.163, 2.135, 21.489], [3.956, 5.822, 18.209], [3.717, 0.796, 21.116], [7.281, 3.873, 19.453], [6.108, 0.587, 22.013], [2.486, 0.541, 25.595], [8.472, 5.132, 20.415], [8.817, 9.961, 19.642], [8.8, 0.541, 21.948], [7.408, 2.293, 23.782], [3.63, 5.791, 25.17], [3.631, 9.29, 25.169], [6.295, 4.043, 24.07], [2.544, 7.26, 18.126], [9.838, 6.005, 21.48], [9.875, 9.338, 21.364], [2.158, 9.292, 23.78], [0.85, 0.491, 21.872], [5.662, 7.511, 21.809], [2.74, 4.263, 18.358], [0.524, 4.046, 21.888], [1.139, 2.286, 20.008], [6.111, 4.05, 21.95], [6.07, 2.204, 19.863], [3.212, 6.106, 20.514], [4.894, 2.338, 21.504], [1.044, 0.542, 24.069], [8.881, 2.292, 25.17], [10.176, 4.047, 25.539], [10.13, 2.299, 23.585], [0.645, 5.816, 19.887], [7.736, 7.542, 25.594], [1.045, 7.542, 24.067], [8.881, 9.292, 25.169], [2.485, 7.54, 25.593], [10.129, 9.301, 23.583], [10.129, 5.801, 23.584], [4.929, 9.411, 21.35], [0.743, 9.259, 19.777], [7.705, 3.638, 17.669], [1.842, 7.562, 19.954], [2.158, 5.791, 23.78], [2.131, 0.304, 19.951], [6.295, 7.542, 24.069], [3.542, 3.792, 21.321], [6.294, 0.541, 24.068], [5.619, 5.335, 19.489], [7.408, 5.791, 23.783], [10.176, 7.547, 25.54], [2.52, 0.507, 18.144], [3.63, 2.291, 25.171], [4.88, 2.298, 23.586], [4.925, 4.046, 25.542], [4.926, 0.544, 25.541], [4.879, 5.801, 23.585], [1.22, 5.855, 15.65], [4.552, 5.983, 16.48], [5.165, 1.03, 17.273], [4.196, 3.747, 14.852], [8.681, 2.377, 20.132], [6.317, 4.648, 13.329], [7.636, 7.535, 18.551], [10.016, 1.43, 17.503], [0.947, 9.39, 12.074], [2.569, 9.34, 15.53], [8.578, 7.6, 12.995], [8.368, 2.753, 14.001]]}, "structure_after_r2SCAN": {"cell_angstrom": [10.5, 10.5, 31.0], "elements": "O Si O Si O O O Si Si Si Si O O O O O O O Si O O O O O O O O Si Si O O O Si Si Si Si O O O O O Si O Si Si O O Si O O O Si Si Si O O Si O O O O O O O O O O Si Si O O Si O O O Hf Hf O O O O Hf Hf O O Hf O O O Hf Hf O Hf O O O O O O Hf Hf Hf O Hf Hf O O O O O O O O O Hf Hf Hf O O O O Hf Hf O O O Hf O O Hf O Hf Hf O Hf O O O O Hf O O O O Cs O Cs Cs O O Cs Cs O Cs Cs Cs", "tags": "000111001000100001110011001000101100001100001110000111111100111110111110122111221122221221111121112222111211111111122221222222111121212122122222111111111111", "positions_angstrom": [[5.39, 8.342, 6.036], [2.246, 3.444, 6.12], [2.34, 6.485, 8.104], [1.802, 8.081, 12.062], [9.066, 5.186, 10.89], [5.37, 9.704, 12.798], [1.194, 2.421, 5.403], [0.856, 8.887, 6.619], [7.679, 4.548, 10.286], [4.861, 2.137, 6.735], [2.404, 6.354, 6.475], [0.125, 1.775, 7.728], [9.364, 10.178, 10.804], [1.341, 10.381, 6.181], [5.27, 7.155, 8.352], [6.27, 3.005, 6.747], [5.158, 4.375, 8.595], [3.112, 4.053, 9.906], [2.071, 1.682, 11.518], [9.528, 10.313, 13.501], [3.773, 2.955, 5.828], [7.704, 4.504, 8.63], [4.114, 0.905, 14.478], [4.003, 5.228, 12.106], [3.962, 6.274, 6.106], [1.108, 8.76, 8.216], [2.262, 7.717, 10.509], [6.443, 4.4, 7.6], [5.823, 9.786, 6.65], [7.312, 9.922, 6.061], [7.018, 0.628, 10.238], [1.628, 7.661, 5.88], [5.653, 5.519, 12.272], [6.465, 1.896, 11.076], [0.986, 2.712, 8.708], [5.941, 8.342, 9.208], [6.418, 5.698, 6.607], [5.719, 9.681, 8.279], [3.376, 0.763, 11.878], [0.905, 7.217, 13.016], [4.353, 1.982, 8.286], [0.433, 1.247, 6.224], [5.031, 0.62, 6.176], [8.786, 10.09, 6.614], [10.304, 10.449, 12.144], [4.995, 8.435, 10.515], [3.296, 8.247, 12.696], [1.553, 7.498, 9.118], [9.752, 8.802, 6.351], [9.444, 0.815, 5.762], [1.853, 4.984, 5.785], [2.766, 4.452, 11.417], [0.073, 5.244, 10.26], [4.8, 8.371, 12.12], [0.581, 1.415, 12.132], [2.48, 3.099, 12.252], [4.626, 0.655, 13.02], [5.132, 2.614, 10.557], [0.121, 3.906, 9.355], [8.699, 10.322, 8.229], [7.493, 8.538, 9.712], [6.42, 5.432, 10.795], [5.655, 7.11, 12.658], [0.179, 6.643, 9.471], [1.741, 1.842, 9.9], [2.088, 3.343, 7.719], [1.294, 5.15, 11.337], [8.164, 10.065, 9.74], [4.351, 3.22, 9.313], [7.638, 3.034, 10.925], [5.992, 1.569, 12.592], [5.295, 6.881, 6.75], [5.315, 9.544, 19.868], [6.931, 0.381, 25.622], [6.603, 9.131, 23.809], [4.154, 5.497, 21.453], [6.712, 0.488, 20.442], [0.075, 7.428, 21.927], [9.372, 0.386, 25.571], [4.074, 9.138, 23.613], [2.453, 8.783, 20.468], [1.158, 4.037, 20.235], [0.24, 3.881, 24.098], [1.68, 3.88, 25.624], [4.121, 7.386, 25.571], [8.076, 5.632, 25.198], [8.024, 7.527, 21.404], [6.931, 3.881, 25.626], [1.353, 2.131, 23.81], [9.379, 1.976, 21.524], [3.198, 5.593, 18.242], [2.949, 0.646, 21.064], [6.514, 3.737, 19.539], [5.316, 0.433, 22.039], [1.681, 0.38, 25.624], [7.683, 4.958, 20.547], [8.057, 9.829, 19.655], [8.01, 0.37, 21.98], [6.603, 2.133, 23.811], [2.825, 5.631, 25.199], [2.826, 9.13, 25.198], [5.49, 3.883, 24.099], [1.854, 7.09, 18.136], [9.088, 5.856, 21.521], [9.101, 9.169, 21.382], [1.353, 9.131, 23.809], [0.064, 0.328, 21.898], [4.855, 7.351, 21.853], [1.976, 4.051, 18.438], [-0.256, 3.886, 21.931], [0.35, 2.129, 20.057], [5.332, 3.881, 21.97], [5.288, 2.044, 19.857], [2.428, 5.936, 20.542], [4.118, 2.17, 21.52], [0.239, 0.382, 24.098], [8.077, 2.132, 25.199], [9.372, 3.887, 25.568], [9.326, 2.138, 23.614], [-0.129, 5.652, 19.912], [6.931, 7.381, 25.623], [0.24, 7.382, 24.096], [8.076, 9.131, 25.198], [1.68, 7.38, 25.622], [9.324, 9.141, 23.612], [9.324, 5.64, 23.612], [4.138, 9.248, 21.377], [-0.04, 9.071, 19.796], [7.073, 3.662, 17.77], [1.082, 7.39, 19.928], [1.353, 5.63, 23.809], [1.318, 0.135, 19.973], [5.49, 7.382, 24.098], [2.765, 3.632, 21.382], [5.49, 0.381, 24.097], [4.851, 5.18, 19.536], [6.603, 5.631, 23.812], [9.372, 7.386, 25.569], [1.646, 0.348, 18.153], [2.826, 2.13, 25.2], [4.075, 2.137, 23.615], [4.121, 3.886, 25.571], [4.121, 0.383, 25.57], [4.074, 5.64, 23.614], [1.802, 5.167, 14.709], [3.899, 5.613, 16.533], [4.318, 0.418, 17.396], [5.31, 3.455, 15.458], [7.897, 2.229, 20.177], [6.472, 4.684, 13.305], [6.946, 7.342, 18.582], [9.343, 1.61, 17.541], [1.109, 9.53, 11.87], [1.609, 9.497, 15.285], [8.518, 7.586, 13.029], [8.76, 2.85, 13.655]]}, "run_times": ["melt and quench of 2 cells with the learned potential PET-MAD, 64 runs (156 atoms): 2,062 to 5,764 s each on 4 vCPUs (AMD EPYC, Intel Xeon).", "r²SCAN relaxation, 125 runs (156 atoms): 145 to 1,074 s each on 16 vCPUs (AMD EPYC, Intel Xeon).", "HSE06 single point, 4 runs (156 atoms): 440 to 993 s each on 16 vCPUs (AMD EPYC, Intel Xeon)."]}